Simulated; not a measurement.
{"material": "amorphous SiO₂/largely crystalline HfO₂ with an oxide layer of 50% Gd and 50% Ge", "family": "dipole layers between amorphous silica and largely crystalline hafnia", "design": {"dopant": "Ge", "codopant": "Gd", "share": 50}, "added_cations_1e14_per_cm2": {"Gd": 3.63, "Ge": 3.63}, "method": "Learned potentials made this structure. NEP89 quenched the two films, and PET-MAD relaxed them, and then, with every mass set to 25 u, melted the middle of the stack at 5000 K, held it at 3200 K for 4.5 ps, cooled it to 1400 K in 9 ps and then to 100 K, and relaxed it. r²SCAN in VASP at 420 eV (PAW, Γ point, dipole correction) then relaxed it for up to 12 steps, towards 0.12 eV/Å. Atoms tagged 0 stayed where the potentials put them, and those tagged 2 moved as one body. A threshold shift is the vacuum step of a blank, which is the same stack with a layer of HfO₂, less this stack's. The learned potential is poor for open 4f shells, so it melted Y in place of Gd, and only the DFT relaxation tells the two apart. There Gd is trivalent, with its 4f electrons held in the core, so their levels are left out of the gap. Our DFT code has no PAW file of Eu, Gd or Yb with 4f in the core, so VASP calculated these cells. The undoped ones are our DFT code's.", "check_against_measurements": "This method missed its check: for six elements, differences between mean shifts were 0.32 V off, where 0.25 was allowed and predicting no change gives 0.44. That supports a large change's direction, and not its size. The other quantities are unchecked. Measured with Gd alone, in other stacks: about −0.35 V from a cap of unknown dose, though +0.11 V without the gate's silicon overlayer (Caraveo-Frescas et al., Applied Physics Letters, 2012). No measured shift was compared for Ge.", "limits": "There is no silicon channel, gate metal or fixed charge, and the layer was put at the interface by hand. The potentials have no explicit long-range electrostatics. PET-MAD's energies favour large dipoles more than r²SCAN's do, so it probably exaggerates differences between layers. The slab's free faces can set its gap. The melt's height is fixed by an assumed volume for each oxide, which the added thickness mostly repeats.", "note": "This is one small glass. Its step scatters from glass to glass by 0.6 to 1.2 V, depending on the layer, so only the mean of many is a prediction. A state's shares are of its weight inside VASP's PAW spheres, and another division would give other shares.", "zero_of_the_shifts": "The blank only adds HfO₂ to HfO₂, which should shift nothing, yet its vacuum step lies 0.26 ± 0.05 V from that of the stack with no layer, for an unknown cause. So the zero of these shifts is unsure by about that much, and those from the blank were mostly more negative than the measured ones.", "threshold_shift_of_all_cells_V": {"mean": -0.28, "standard_error": 0.069, "cells": 125, "mean_from_the_stack_with_no_layer": -0.024}, "r2SCAN": {"vacuum_step_hafnia_less_silica_eV": -2.026, "slab_gap_eV": 3.316, "highest_filled_state_shares": {"O": 0.96, "Si": 0.01, "Hf": 0.01, "Gd": 0.03, "Ge": 0.0}, "lowest_empty_state_shares": {"O": 0.26, "Si": 0.0, "Hf": 0.59, "Gd": 0.03, "Ge": 0.12}, "threshold_shift_V": 0.382, "largest_force_left_eV_per_angstrom": 0.099, "dopants": {"Gd": {"effective_coordination_number": 4.73, "oxygen_bond_angstrom": 2.23, "share_of_its_oxygens_on_Si": 0.5, "share_of_its_oxygens_on_Hf": 0.44}, "Ge": {"effective_coordination_number": 4.22, "oxygen_bond_angstrom": 1.785, "share_of_its_oxygens_on_Si": 0.29, "share_of_its_oxygens_on_Hf": 0.65}}, "Si_O_Si_bridges": 40, "oxygens_on_one_Si": 16, "O_O_bonds": 0}, "structure_from_the_learned_potentials": {"cell_angstrom": [10.5, 10.5, 29.0], "elements": "O O O O O O Si Si Si O O O Si O Si Si Si Si O O O O O Si O O O Si O O Si O O O Si O O O Si O O Si O O O O O Si Si O Si O O O O O Si O O Si O Si O Si Si Si O O Si O O O O Hf Hf O Hf Hf O O Hf O O O Hf O O O O O O O Hf O Hf O O O O O Hf Hf O O O Hf Hf Hf O Hf O Hf O O O Hf O Hf O O O O O Hf O O O O O Hf O O Hf O Hf O O O Hf O O Hf Hf O O O O O Gd O O O O O Ge Ge O Ge O Gd Ge Gd O Gd O O", "tags": "1100110000001101000110000111010110110110110000010000101110000101010101111222211212222121212221212122212221121111211212122121111222121111111122121111111111111111111111", "positions_angstrom": [[0.73, 5.768, 11.897], [3.408, 4.926, 10.234], [2.245, 6.961, 5.888], [9.739, 0.756, 5.102], [0.068, 1.244, 10.638], [6.48, 10.095, 10.422], [4.377, 3.445, 6.67], [8.325, 4.834, 6.45], [2.793, 5.748, 6.817], [3.972, 4.904, 6.038], [1.731, 2.239, 8.74], [9.006, 8.667, 5.429], [6.564, 10.247, 12.019], [1.892, 10.138, 11.893], [6.05, 4.673, 8.678], [8.696, 10.238, 13.073], [5.438, 9.182, 6.506], [8.047, 7.608, 6.227], [8.058, 1.578, 6.873], [2.282, 2.466, 11.285], [3.968, 7.486, 10.726], [2.16, 9.079, 7.639], [0.265, 2.458, 6.678], [9.608, 6.411, 8.461], [4.755, 3.789, 8.23], [6.573, 3.756, 9.906], [9.1, 5.749, 16.43], [0.534, 10.237, 11.118], [3.973, 8.956, 5.831], [8.951, 4.442, 12.078], [6.451, 1.424, 6.75], [0.36, 1.228, 16.247], [2.629, 7.147, 13.014], [10.213, 9.863, 7.309], [10.059, 5.021, 11.094], [0.191, 3.818, 10.181], [1.187, 9.284, 5.231], [5.591, 6.112, 9.196], [1.576, 5.937, 13.254], [9.506, 5.06, 7.563], [9.41, 6.059, 10.01], [10.406, 2.813, 16.387], [5.422, 9.258, 8.149], [1.712, 4.614, 7.288], [3.032, 2.526, 6.556], [6.487, 8.022, 6.1], [5.645, 2.652, 6.038], [3.999, 6.268, 9.617], [9.346, 2.083, 6.012], [3.34, 6.514, 8.129], [2.411, 8.58, 6.103], [6.914, 4.845, 7.297], [7.758, 0.969, 12.344], [8.411, 7.38, 7.835], [0.499, 9.361, 9.777], [9.889, 9.763, 12.161], [1.048, 2.466, 10.255], [0.404, 7.352, 8.232], [8.251, 6.157, 5.513], [1.647, 2.975, 7.311], [6.047, 0.08, 5.946], [4.1, 7.157, 12.334], [5.942, 1.275, 8.283], [9.964, 10.402, 15.925], [10.173, 9.781, 5.688], [5.407, 0.004, 9.231], [8.738, 3.546, 5.528], [4.17, 0.631, 10.024], [0.667, 8.96, 8.253], [6.097, 10.242, 15.367], [5.008, 8.137, 13.245], [0.575, 6.347, 14.463], [2.242, 6.967, 19.86], [2.049, 4.287, 22.366], [9.046, 4.28, 22.372], [0.297, 0.145, 22.074], [0.302, 6.87, 23.467], [6.547, 7.833, 19.639], [2.588, 1.938, 19.346], [7.3, 5.396, 22.087], [4.451, 6.301, 16.8], [7.3, 0.146, 22.081], [5.551, 5.726, 23.898], [0.281, 2.867, 21.883], [3.798, 1.617, 23.467], [0.353, 9.044, 15.658], [2.047, 0.477, 23.884], [7.593, 1.139, 19.069], [5.546, 2.915, 23.852], [4.921, 6.858, 18.849], [2.057, 8.17, 23.83], [3.816, 8.119, 21.879], [0.293, 1.618, 23.466], [6.244, 5.887, 16.299], [3.807, 6.872, 23.467], [10.388, 1.111, 19.366], [9.053, 8.167, 23.844], [3.718, 4.622, 18.192], [2.053, 5.73, 23.89], [2.041, 2.917, 23.833], [5.552, 9.532, 22.363], [3.697, 0.166, 19.756], [9.049, 0.472, 23.892], [3.802, 0.146, 22.072], [5.557, 8.168, 23.842], [2.678, 9.148, 16.513], [0.748, 8.205, 19.591], [5.552, 4.281, 22.375], [10.484, 6.729, 18.347], [6.972, 3.065, 19.62], [2.024, 4.3, 20.282], [0.318, 7.062, 16.24], [5.544, 0.472, 23.89], [6.99, 8.782, 18.11], [2.131, 9.666, 20.304], [7.296, 1.618, 23.474], [5.538, 4.314, 20.278], [9.048, 9.531, 22.365], [3.51, 2.472, 14.206], [9.055, 5.725, 23.896], [3.806, 2.868, 21.886], [5.191, 2.02, 18.707], [3.804, 5.394, 22.082], [3.62, 5.651, 19.944], [9.094, 0.119, 14.575], [2.997, 2.409, 16.724], [9.087, 3.871, 20.107], [9.04, 2.915, 23.85], [7.294, 2.865, 21.889], [2.05, 9.536, 22.359], [7.897, 6.409, 19.499], [0.298, 5.393, 22.081], [9.077, 5.286, 18.511], [3.98, 4.719, 15.565], [0.614, 2.853, 19.769], [7.464, 3.994, 17.908], [8.936, 10.266, 17.196], [2.29, 7.086, 16.585], [4.659, 4.144, 13.543], [9.239, 9.252, 20.018], [0.296, 8.118, 21.881], [7.304, 6.872, 23.474], [7.591, 4.514, 15.824], [7.306, 8.116, 21.884], [5.239, 0.066, 12.847], [4.474, 8.166, 16.0], [2.467, 4.619, 13.611], [8.916, 2.964, 15.832], [3.282, 0.957, 12.639], [5.408, 9.63, 20.225], [3.241, 10.032, 14.729], [6.637, 3.974, 14.11], [7.487, 9.163, 12.835], [0.933, 3.718, 15.528], [9.04, 0.129, 18.945], [3.671, 2.853, 18.234], [1.244, 9.145, 17.968], [4.901, 9.36, 14.49], [5.078, 2.826, 12.1], [7.311, 3.19, 11.92], [2.644, 3.513, 15.308], [6.17, 0.062, 17.424], [4.881, 5.749, 12.494], [4.123, 2.89, 10.146], [3.904, 10.119, 17.857], [0.03, 3.497, 17.916]]}, "structure_after_r2SCAN": {"cell_angstrom": [10.5, 10.5, 29.0], "elements": "O O O O O O Si Si Si O O O Si O Si Si Si Si O O O O O Si O O O Si O O Si O O O Si O O O Si O O Si O O O O O Si Si O Si O O O O O Si O O Si O Si O Si Si Si O O Si O O O O Hf Hf O Hf Hf O O Hf O O O Hf O O O O O O O Hf O Hf O O O O O Hf Hf O O O Hf Hf Hf O Hf O Hf O O O Hf O Hf O O O O O Hf O O O O O Hf O O Hf O Hf O O O Hf O O Hf Hf O O O O O Gd O O O O O Ge Ge O Ge O Gd Ge Gd O Gd O O", "tags": "1100110000001101000110000111010110110110110000010000101110000101010101111222211212222121212221212122212221121111211212122121111222121111111122121111111111111111111111", "positions_angstrom": [[0.671, 5.743, 11.949], [3.31, 4.884, 10.183], [2.245, 6.961, 5.888], [9.739, 0.756, 5.102], [0.028, 1.225, 10.634], [6.5, 10.059, 10.374], [4.377, 3.445, 6.67], [8.325, 4.834, 6.45], [2.793, 5.748, 6.817], [3.972, 4.904, 6.038], [1.731, 2.239, 8.74], [9.006, 8.667, 5.429], [6.531, 10.061, 11.973], [1.801, 10.048, 11.913], [6.05, 4.673, 8.678], [8.62, 10.049, 13.059], [5.438, 9.182, 6.506], [8.047, 7.608, 6.227], [8.058, 1.578, 6.873], [2.252, 2.405, 11.287], [3.926, 7.389, 10.799], [2.16, 9.079, 7.639], [0.265, 2.458, 6.678], [9.608, 6.411, 8.461], [4.755, 3.789, 8.23], [6.57, 3.744, 9.906], [8.999, 5.575, 16.433], [0.469, 10.207, 11.108], [3.973, 8.956, 5.831], [8.901, 4.416, 12.068], [6.451, 1.424, 6.75], [0.223, 1.024, 16.226], [2.605, 7.007, 13.112], [10.213, 9.863, 7.309], [10.022, 5.006, 11.102], [0.179, 3.803, 10.205], [1.187, 9.284, 5.231], [5.557, 6.085, 9.238], [1.494, 5.839, 13.325], [9.506, 5.06, 7.563], [9.408, 6.05, 10.009], [10.268, 2.605, 16.324], [5.422, 9.258, 8.149], [1.712, 4.614, 7.288], [3.032, 2.526, 6.556], [6.487, 8.022, 6.1], [5.645, 2.652, 6.038], [3.952, 6.228, 9.623], [9.346, 2.083, 6.012], [3.34, 6.514, 8.129], [2.411, 8.58, 6.103], [6.914, 4.845, 7.297], [7.663, 0.795, 12.408], [8.411, 7.38, 7.835], [0.465, 9.354, 9.764], [9.814, 9.7, 12.107], [1.025, 2.445, 10.252], [0.404, 7.352, 8.232], [8.251, 6.157, 5.513], [1.647, 2.975, 7.311], [6.047, 0.08, 5.946], [4.053, 6.959, 12.377], [5.942, 1.275, 8.283], [9.921, 10.154, 15.881], [10.173, 9.781, 5.688], [5.408, -0.009, 9.215], [8.738, 3.546, 5.528], [4.16, 0.565, 10.033], [0.667, 8.96, 8.253], [6.077, 10.045, 15.294], [5.035, 7.801, 13.357], [0.509, 6.215, 14.557], [2.087, 6.688, 19.892], [1.879, 3.986, 22.274], [8.876, 3.98, 22.28], [0.128, -0.155, 21.982], [0.133, 6.57, 23.375], [6.416, 7.565, 19.593], [2.442, 1.679, 19.284], [7.131, 5.095, 21.995], [4.345, 6.084, 16.782], [7.131, -0.154, 21.989], [5.382, 5.426, 23.806], [0.112, 2.566, 21.791], [3.629, 1.317, 23.375], [0.398, 8.875, 15.547], [1.878, 0.177, 23.792], [7.462, 0.878, 18.949], [5.376, 2.614, 23.759], [4.785, 6.6, 18.839], [1.888, 7.87, 23.738], [3.647, 7.819, 21.786], [0.124, 1.318, 23.374], [6.15, 5.714, 16.29], [3.638, 6.572, 23.374], [10.243, 0.842, 19.284], [8.883, 7.867, 23.752], [3.579, 4.388, 18.142], [1.884, 5.43, 23.798], [1.871, 2.616, 23.741], [5.383, 9.231, 22.27], [3.504, -0.086, 19.714], [8.879, 0.172, 23.8], [3.632, -0.154, 21.98], [5.388, 7.868, 23.75], [2.585, 8.9, 16.411], [0.588, 7.879, 19.567], [5.382, 3.981, 22.282], [10.409, 6.361, 18.384], [6.807, 2.788, 19.507], [1.866, 4.015, 20.21], [0.257, 6.917, 16.346], [5.374, 0.171, 23.798], [6.91, 8.536, 18.102], [1.941, 9.397, 20.206], [7.127, 1.318, 23.382], [5.385, 4.029, 20.209], [8.878, 9.231, 22.273], [3.436, 2.32, 14.178], [8.886, 5.424, 23.804], [3.637, 2.567, 21.793], [5.048, 1.799, 18.603], [3.635, 5.094, 21.99], [3.467, 5.38, 19.887], [9.005, -0.139, 14.57], [2.778, 2.24, 16.651], [8.93, 3.598, 20.045], [8.87, 2.615, 23.758], [7.125, 2.564, 21.797], [1.881, 9.236, 22.266], [7.774, 6.163, 19.45], [0.129, 5.092, 21.989], [8.936, 5.02, 18.471], [3.916, 4.518, 15.549], [0.448, 2.58, 19.684], [7.317, 3.767, 17.847], [8.915, 9.887, 17.142], [2.262, 6.824, 16.536], [4.622, 3.938, 13.557], [9.095, 8.983, 19.982], [0.127, 7.817, 21.789], [7.135, 6.572, 23.381], [7.504, 4.373, 15.794], [7.137, 7.816, 21.792], [5.172, -0.271, 12.781], [4.429, 8.009, 16.065], [2.353, 4.481, 13.638], [8.769, 2.78, 15.797], [3.294, 0.812, 12.571], [5.231, 9.362, 20.146], [3.212, 9.814, 14.695], [6.58, 3.829, 14.081], [7.459, 8.946, 12.737], [0.773, 3.489, 15.426], [8.9, -0.164, 18.86], [3.504, 2.614, 18.15], [1.038, 8.645, 17.837], [4.871, 9.138, 14.455], [5.067, 2.646, 12.11], [7.32, 3.058, 11.892], [2.503, 3.382, 15.226], [5.949, -0.237, 17.38], [4.757, 5.507, 12.458], [4.103, 2.854, 10.136], [3.65, 9.91, 17.822], [-0.103, 3.266, 17.859]]}, "run_times": ["melt and quench of 2 cells with the learned potential PET-MAD, 64 runs (166 atoms): 2,104 to 4,694 s each on 4 vCPUs (AMD EPYC, Intel Xeon).", "r²SCAN relaxation in VASP, 128 runs (166 atoms): 551 to 18,823 s each on 16 vCPUs (AMD EPYC, Intel Xeon).", "HSE06 single point in VASP, 4 runs (166 atoms): 1,430 to 2,333 s each on 16 vCPUs (AMD EPYC, Intel Xeon)."]}